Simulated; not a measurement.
{"formula": "AuTaS2", "space_group": "P-6m2", "property": "orbital make-up of the electronic states", "method": {"name": "r²SCAN, with Löwdin's projections of the states", "program": "our DFT code", "known_error": "In our tests on 61 crystals, our DFT code and VASP agreed within 0.05 eV on a centre and 1 point on a share nine times in ten, but another choice of orbitals often changes a share by 10 to 60% of itself, and typically moves a centre by 0.1 eV, or by 0.3 for an early metal's d and 0.7 for a metal's p."}, "notes": ["Our DFT code projects the states on free atoms' orbitals, made orthogonal by Löwdin's method, and our own script averages over energy, so counts and shares are approximate.", "A shell's centre is the mean energy of the middle 80% of its filled states, over all its element's atoms, and its marks are the means around their 10% and 90% points. Its count includes its share of the bonds, so a formally empty shell has one too.", "Energies are from the Fermi level, and states are counted down to −12 eV, or −17 for Ta 5d and S 3p. A shell may have gaps between its marks, so its centre is a mean and needn't be a level. Weight in a distant band can pull a mark far out, and the centre too.", "Densities of states are of both spins, and are converged to about 5%, except beside narrow peaks and in dips. Those at the Fermi level are averaged over about 0.1 eV, so beside a steep edge they take in its tail.", "The rest of the states lies in shells that aren't named, such as most elements' outer s, or in no orbital, as between the atoms. Most metals' empty p shells aren't projected on, so their neighbours' counts and shares take in part of that weight.", "These states are calculated without spin–orbit coupling, which would split Au 5d and Ta 5d."], "values": {"filled_shells": {"Au 5d": {"electrons_per_atom": 9.6, "centre_eV": -4.26, "lower_mark_eV": -6.1, "upper_mark_eV": -2.7}, "Ta 5d": {"electrons_per_atom": 4.1, "centre_eV": -3.56, "lower_mark_eV": null, "upper_mark_eV": -0.7}, "S 3p": {"electrons_per_atom": 4.5, "centre_eV": -4.9, "lower_mark_eV": -7.4, "upper_mark_eV": -2.6}}, "states_at_the_fermi_level_per_eV_per_atom": 0.091, "mean_states_per_eV_per_atom_in_ranges_from_the_fermi_level": {"−1.5 to 0 eV": 0.31, "−0.3 to 0 eV": 0.095, "0 to 0.3 eV": 0.099, "0 to 1.5 eV": 0.2}, "shares_at_the_fermi_level_percent": {"Ta 5d": 57, "S 3p": 15, "Au 5d": 5, "the rest": 23}, "states_at_the_fermi_level_per_eV_per_atom_of_its_element": {"Au 5d": 0.018, "Ta 5d": 0.21, "S 3p": 0.027}}, "structure": {"cell": {"a": 3.328, "c": 7.744}, "sites": [["Au", "1a", 0, 0, 0], ["Ta", "1d", "1/3", "2/3", 0.5], ["S", "2g", 0, 0, 0.301]], "relaxed_in": "r²SCAN", "starting_structure": "a calculated one, made by putting other elements into a structure from the Materials Project or the Crystallography Open Database and relaxing it with the learned potential PET-OMat"}, "ground_state": {"method": "r²SCAN", "program": "our DFT code", "energy_above_hull_meV_per_atom": 2, "magnetic_order": "none"}, "notes_on_the_results": {"notes": ["Part of Ta 5d lies far down, among the s bands, which pull its lower mark down to −10.2 eV, so that isn't given as a value.", "Within 1.5 eV of the Fermi level the density of states, per eV and atom and averaged over about 0.1 eV, is highest (0.55) at −0.95 eV. It stays above half of that from −1.33 to −0.58 eV. Within 1.5 eV of the Fermi level it is lowest (0.078) at −0.05 eV."]}, "run_times": {"this_property": ["Our DFT code, r²SCAN single point with density of states (4 atoms, 720 k-points, 4,761-point k-mesh for the density of states): 22 s on 4 vCPUs (AMD EPYC)."]}}